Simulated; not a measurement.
{"formula": "SrAu", "space_group": "P2_1/m", "property": "electric field gradients and quadrupole couplings", "method": {"name": "r²SCAN", "program": "dft", "known_error": "These runs use's own PAW data, which differ from the ground state's."}, "notes": ["The gradients are for atoms at rest. Vzz is the tensor's principal value of largest size. A coupling is the size of eQVzz/h, for the isotope's tabulated quadrupole moment Q (Stone, IAEA, INDC(NDS)-0833, 2021). A site's number counts its element's sites in the structure's order.", "Spin–orbit coupling is left out, which can move the gradients at and beside Au. In our tests it moved some heavy elements' by next to nothing, and Bi's in Bi₂Se₃ by over half."], "caution": "Some of these results are doubtful; see the notes after them.", "structure": {"cell": {"a": 6.182, "b": 4.726, "c": 40.369, "beta": 94.25}, "sites": [["Sr", "2e", 0.0279, 0.25, 0.0862], ["Sr", "2e", 0.4587, 0.25, 0.8861], ["Sr", "2e", 0.555, 0.25, 0.5863], ["Sr", "2e", 0.6513, 0.25, 0.2864], ["Sr", "2e", 0.654, 0.25, 0.7863], ["Sr", "2e", 0.7503, 0.25, 0.4863], ["Sr", "2e", 0.7365, 0.25, 0.9863], ["Sr", "2e", 0.8467, 0.25, 0.1863], ["Sr", "2e", 0.8351, 0.25, 0.6861], ["Sr", "2e", 0.9312, 0.25, 0.3861], ["Au", "2e", 0.0418, 0.25, 0.5577], ["Au", "2e", 0.1382, 0.25, 0.2577], ["Au", "2e", 0.1402, 0.25, 0.7578], ["Au", "2e", 0.2232, 0.25, 0.9577], ["Au", "2e", 0.2363, 0.25, 0.4579], ["Au", "2e", 0.3323, 0.25, 0.1577], ["Au", "2e", 0.3217, 0.25, 0.6579], ["Au", "2e", 0.4176, 0.25, 0.3579], ["Au", "2e", 0.5138, 0.25, 0.0578], ["Au", "2e", 0.9455, 0.25, 0.8578]], "relaxed_in": "r²SCAN", "starting_structure": "a measured one from the Crystallography Open Database"}, "values": {"sites": {"Sr1": {"Vzz_1e21_V_per_m2": 2.88, "asymmetry": 0.91, "isotope": "87Sr", "quadrupole_coupling_size_MHz": 21.2, "highest_NQR_line_MHz": 3.29}, "Sr2": {"Vzz_1e21_V_per_m2": 2.83, "asymmetry": 0.93, "isotope": "87Sr", "quadrupole_coupling_size_MHz": 20.8, "highest_NQR_line_MHz": 3.22}, "Sr3": {"Vzz_1e21_V_per_m2": -3.01, "asymmetry": 0.94, "isotope": "87Sr", "quadrupole_coupling_size_MHz": 22.2, "highest_NQR_line_MHz": 3.43}, "Sr4": {"Vzz_1e21_V_per_m2": -2.95, "asymmetry": 0.96, "isotope": "87Sr", "quadrupole_coupling_size_MHz": 21.8, "highest_NQR_line_MHz": 3.34}, "Sr5": {"Vzz_1e21_V_per_m2": -1.19, "asymmetry": 0.75, "isotope": "87Sr", "quadrupole_coupling_size_MHz": 8.78, "highest_NQR_line_MHz": 1.4}, "Sr6": {"Vzz_1e21_V_per_m2": -1.18, "asymmetry": 0.77, "isotope": "87Sr", "quadrupole_coupling_size_MHz": 8.7, "highest_NQR_line_MHz": 1.38}, "Sr7": {"Vzz_1e21_V_per_m2": -1.25, "asymmetry": 0.7, "isotope": "87Sr", "quadrupole_coupling_size_MHz": 9.25, "highest_NQR_line_MHz": 1.48}, "Sr8": {"Vzz_1e21_V_per_m2": -1.22, "asymmetry": 0.77, "isotope": "87Sr", "quadrupole_coupling_size_MHz": 8.97, "highest_NQR_line_MHz": 1.42}, "Sr9": {"Vzz_1e21_V_per_m2": -2.88, "asymmetry": 0.85, "isotope": "87Sr", "quadrupole_coupling_size_MHz": 21.2, "highest_NQR_line_MHz": 3.32}, "Sr10": {"Vzz_1e21_V_per_m2": -2.93, "asymmetry": 0.85, "isotope": "87Sr", "quadrupole_coupling_size_MHz": 21.6, "highest_NQR_line_MHz": 3.38}, "Au1": {"Vzz_1e21_V_per_m2": 12.9, "asymmetry": 0.64, "Vzz_axis": "at 89° to its shortest bond (to Au)", "isotope": "197Au", "quadrupole_coupling_size_MHz": 171, "highest_NQR_line_MHz": 91.0}, "Au2": {"Vzz_1e21_V_per_m2": 13.3, "asymmetry": 0.6, "Vzz_axis": "at 89° to its shortest bond (to Au)", "isotope": "197Au", "quadrupole_coupling_size_MHz": 176, "highest_NQR_line_MHz": 93.0}, "Au3": {"Vzz_1e21_V_per_m2": 13.9, "asymmetry": 0.54, "Vzz_axis": "at 89° to its shortest bond (to Au)", "isotope": "197Au", "quadrupole_coupling_size_MHz": 184, "highest_NQR_line_MHz": 96.1}, "Au4": {"Vzz_1e21_V_per_m2": 13.3, "asymmetry": 0.59, "Vzz_axis": "at 89° to its shortest bond (to Au)", "isotope": "197Au", "quadrupole_coupling_size_MHz": 175, "highest_NQR_line_MHz": 92.7}, "Au5": {"Vzz_1e21_V_per_m2": 13.7, "asymmetry": 0.55, "Vzz_axis": "at 89° to its shortest bond (to Au)", "isotope": "197Au", "quadrupole_coupling_size_MHz": 181, "highest_NQR_line_MHz": 95.1}, "Au6": {"Vzz_1e21_V_per_m2": 13.1, "asymmetry": 0.64, "Vzz_axis": "at 88° to its shortest bond (to Au)", "isotope": "197Au", "quadrupole_coupling_size_MHz": 173, "highest_NQR_line_MHz": 92.1}, "Au7": {"Vzz_1e21_V_per_m2": 11.8, "asymmetry": 0.7, "Vzz_axis": "at 89° to its shortest bond (to Au)", "isotope": "197Au", "quadrupole_coupling_size_MHz": 156, "highest_NQR_line_MHz": 84.1}, "Au8": {"Vzz_1e21_V_per_m2": 11.8, "asymmetry": 0.73, "Vzz_axis": "at 88° to its shortest bond (to Au)", "isotope": "197Au", "quadrupole_coupling_size_MHz": 156, "highest_NQR_line_MHz": 84.7}, "Au9": {"Vzz_1e21_V_per_m2": 13.0, "asymmetry": 0.6, "Vzz_axis": "at 90° to its shortest bond (to Au)", "isotope": "197Au", "quadrupole_coupling_size_MHz": 172, "highest_NQR_line_MHz": 91.0}, "Au10": {"Vzz_1e21_V_per_m2": 12.5, "asymmetry": 0.64, "Vzz_axis": "at 90° to its shortest bond (to Au)", "isotope": "197Au", "quadrupole_coupling_size_MHz": 166, "highest_NQR_line_MHz": 88.3}}}, "ground_state": {"method": "r²SCAN", "program": "dft", "energy_above_hull_meV_per_atom": 0, "magnetic_order": "none"}, "notes_on_the_results": {"notes": ["At Au1, a coarser mesh of k-points changes the gradient by 6%.", "At Au2, a coarser mesh of k-points changes the gradient by 6%.", "At Au3, a coarser mesh of k-points changes the gradient by 6%.", "At Au4, a coarser mesh of k-points changes the gradient by 5%.", "At Au5, a coarser mesh of k-points changes the gradient by 6%.", "At Au6, a coarser mesh of k-points changes the gradient by 7%.", "At Au9, a coarser mesh of k-points changes the gradient by 6%.", "At Au10, a coarser mesh of k-points changes the gradient by 6%.", "By Löwdin's projections in the DFT code, Au2's d orbitals hold 9.71 electrons, and dxy + dx²−y² − (dxz + dyz)/2 − dz² is 0.00, with z along the axis of Vzz; Au3's d orbitals hold 9.71 electrons, and dxy + dx²−y² − (dxz + dyz)/2 − dz² is −0.01, with z along the axis of Vzz; Au5's d orbitals hold 9.71 electrons, and dxy + dx²−y² − (dxz + dyz)/2 − dz² is −0.01, with z along the axis of Vzz. These counts move charge from anions to cations, so they compare only between sites with like neighbours, and to about 0.03 electron. A positive imbalance makes Vzz more positive, but uneven p orbitals, which aren't counted, often outweigh it.", "The gradient at Au1, Au2, Au3, Au4, Au5, Au6, Au7, Au8, Au9 and Au10 is less sure than the known error says. Those of linear gold(I) were 11 to 38% too small, and those of square-planar gold(III) up to 1.9 mm/s off, most of all where the measured one is near zero.", "At Sr1, Sr2, Sr3, Sr4, Sr5, Sr6, Sr7, Sr8, Sr9 and Sr10, a coarser mesh of k-points may change the gradient by up to a quarter, or by 0.04 × 10²¹ V/m² where it is small.", "Where the asymmetry is near 1, Vzz's sign and axis say little."]}, "run_times": {"this_property": ["r²SCAN single point with electric field gradients (40 atoms, 84 k-points): 2.2 min on 16 vCPUs (Intel Xeon).", "r²SCAN single point with electric field gradients on a coarser k-mesh as a check (40 atoms, 63 k-points): 64 s on 16 vCPUs (Intel Xeon).", "r²SCAN single point (40 atoms, 80 k-points): 2.1 min on 16 vCPUs (AMD EPYC).", "Together these used 87 vCPU-minutes."]}}